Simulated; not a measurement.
{"formula": "CdIn5Ga4", "space_group": "P4/mmm", "property": "orbital make-up of the electronic states", "method": {"name": "r²SCAN, with Löwdin's projections of the states", "program": "our DFT code", "known_error": "In our tests on 61 crystals, our DFT code and VASP agreed within 0.05 eV on a centre and 1 point on a share nine times in ten, but another choice of orbitals often changes a share by 10 to 60% of itself, and typically moves a centre by 0.1 eV, or by 0.3 for an early metal's d and 0.7 for a metal's p."}, "notes": ["Our DFT code projects the states on free atoms' orbitals, made orthogonal by Löwdin's method, and our own script averages over energy, so counts and shares are approximate.", "A shell's centre is the mean energy of the middle 80% of its filled states, over all its element's atoms, and its marks are the means around their 10% and 90% points. Its count includes its share of the bonds, so a formally empty shell has one too.", "In our tests against measurement (in arXiv:1505.05245 and arXiv:2007.11150), r²SCAN put the d states of Zn and Cd 1.6 to 3.2 eV too high.", "Energies are from the Fermi level, and states are counted down to −17 eV. A shell may have gaps between its marks, so its centre is a mean and needn't be a level. Weight in a distant band can pull a mark far out, and the centre too.", "Densities of states are of both spins, and are converged to about 5%, except beside narrow peaks and in dips. Those at the Fermi level are averaged over about 0.1 eV, so beside a steep edge they take in its tail.", "The rest of the states lies in shells that aren't named, such as most elements' outer s, or in no orbital, as between the atoms. Most metals' empty p shells aren't projected on, so their neighbours' counts and shares take in part of that weight.", "These states are calculated without spin–orbit coupling, which would split In 5p."], "values": {"filled_shells": {"Cd 4d": {"electrons_per_atom": 10.0, "centre_eV": -9.28, "lower_mark_eV": -9.6, "upper_mark_eV": -9.0}, "In 5s": {"electrons_per_atom": 1.2, "centre_eV": -4.69, "lower_mark_eV": -9.0, "upper_mark_eV": -1.0}, "In 5p": {"electrons_per_atom": 1.8, "centre_eV": -3.94, "lower_mark_eV": -8.5, "upper_mark_eV": -0.6}, "Ga 4s": {"electrons_per_atom": 1.4, "centre_eV": -4.94, "lower_mark_eV": -9.1, "upper_mark_eV": -1.1}, "Ga 4p": {"electrons_per_atom": 1.7, "centre_eV": -3.8, "lower_mark_eV": -8.4, "upper_mark_eV": -0.6}}, "states_at_the_fermi_level_per_eV_per_atom": 0.36, "mean_states_per_eV_per_atom_in_ranges_from_the_fermi_level": {"−1.5 to 0 eV": 0.4, "−0.3 to 0 eV": 0.42, "0 to 0.3 eV": 0.36, "0 to 1.5 eV": 0.41}, "shares_at_the_fermi_level_percent": {"In 5p": 34, "Ga 4p": 28, "In 5s": 17, "Ga 4s": 13, "the rest": 8}, "states_at_the_fermi_level_per_eV_per_atom_of_its_element": {"Cd 4d": 0.007, "In 5s": 0.12, "In 5p": 0.25, "Ga 4s": 0.11, "Ga 4p": 0.26}}, "structure": {"cell": {"a": 3.233, "c": 21.534}, "sites": [["Cd", "1a", 0, 0, 0], ["In", "1d", 0.5, 0.5, 0.5], ["In", "2h", 0.5, 0.5, 0.1073], ["In", "2h", 0.5, 0.5, 0.3038], ["Ga", "2g", 0, 0, 0.2051], ["Ga", "2g", 0, 0, 0.4021]], "relaxed_in": "r²SCAN", "starting_structure": "a calculated one from the Alexandria database"}, "ground_state": {"method": "r²SCAN", "program": "our DFT code", "energy_above_hull_meV_per_atom": 98, "magnetic_order": "none"}, "notes_on_the_results": {"notes": ["Within 1.5 eV of the Fermi level the density of states, per eV and atom and averaged over about 0.1 eV, is highest (0.48) at +1.10 eV. Within 1.5 eV of the Fermi level it is lowest (0.35) at +0.10 eV."]}, "run_times": {"this_property": ["Our DFT code, r²SCAN single point with density of states (10 atoms, 363 k-points, 1,200-point k-mesh for the density of states): 22 s on 16 vCPUs (Intel Xeon)."]}}